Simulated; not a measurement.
{"formula": "BiSe2", "space_group": "C2/m", "property": "point defect", "of": {"defect": "As on Se's site", "site": ["Se", "4i", 0.4181, 0, 0.0426]}, "method": {"name": "HSE06 supercell at one k-point, with the atoms held where r²SCAN+rVV10 left them after a search in PBEsol, and corrected for its size", "program": "VASP 6.6.1, with our DFT code for the band gap and the permittivities, and pydefect 0.10.1 for the correction"}, "notes": ["Charges from +1 to −1 were calculated, in a supercell of 48 atoms whose images lie 10.9 Å apart. There, at one mean-value k-point, away from Γ, VASP relaxed ten defect structures with PBEsol, and then, with r²SCAN+rVV10, the best at each charge that the defect held. A relaxation stops, often at its first step in the second functional, once it is predicted to gain under 4 meV more in the first or 8 meV in the second, and that gain is counted. One that runs out of steps may have up to 50 meV left. The size correction (after Kumagai and Oba) uses a static permittivity of 16 to 101 by axis, from our DFT code's perturbation theory with r²SCAN. That functional gives this crystal a direct gap of only 0.54 eV, so the permittivity is a rough one, from a coarse k-mesh that avoids the points of high symmetry. Of two sites it is on the one that is lowest at a charge of −1, by 0.56 eV in PBEsol. Its other charges were started only there, and on another site its levels may differ.", "Only the nearest neighbours are listed, so longer bonds may be left out.", "The remaining notes are on the crystal's structure and ground state.", "A crystal with this formula and space group has been made, but this one began from another, predicted structure, and needn't have the same arrangement of atoms.", "The ground state's two gaps alone don't show whether spin–orbit coupling has inverted the bands.", "Without spin–orbit coupling, the gap in r²SCAN+rVV10 of a compound of Pb, Bi or Po can be far wider than the real one, as it is in PbTe and Bi₂Te₃.", "With spin–orbit coupling a gap in r²SCAN+rVV10 is usually too narrow, unless the bands are inverted, so it needn't be nearer the real one than the gap without."], "caution": "Some of these results are doubtful; see the notes after them.", "structure": {"cell": {"a": 10.944, "b": 4.174, "c": 9.276, "beta": 127.7}, "sites": [["Bi", "4i", 0.0419, 0, 0.3251], ["Se", "4i", 0.3126, 0, 0.3795], ["Se", "4i", 0.4181, 0, 0.0426]], "relaxed_in": "r²SCAN+rVV10", "starting_structure": "a calculated one from the Alexandria database"}, "values": {"host_band_gap_eV": 0.79}, "ground_state": {"method": "r²SCAN+rVV10", "program": "our DFT code", "energy_above_hull_meV_per_atom": 41, "magnetic_order": "none"}, "notes_on_the_results": {"notes": ["VASP then ran HSE06 on two of the defect's structures and on the perfect cell, with the atoms held. Those are the states that were stable in r²SCAN or might become so, and the hybrid hasn't tested any other charge. The valence-band top is the perfect cell's highest level, moved by r²SCAN's step from its k-point to the true top, and the gap of 0.8 eV is HSE06's by our DFT code. These values leave out spin–orbit coupling, which narrows the ground state's gap by 0.36 eV.", "As the Fermi level rises through the gap, the defect's charge seems to go from +1 to −1. (+1/−1) isn't settled: at a charge of 0, not every starting structure settled in the search for a distortion that traps its electron. Whatever that state's energy, the charges +1 and −1 cross 0.60 eV above the valence-band top and 0.19 eV below the conduction-band bottom, so the donor level is at least that deep. The charge of −1 may not be stable at all, since the state at a charge of 0 may lie lower.", "Counting from the valence-band top, the study from r²SCAN+rVV10's energies, in the same gap, has (+1/−1) unsettled at 0.49 eV.", "At a charge of −1, it has 1 Se at 2.41 Å and 2 Bi at 2.84 Å, where Se had 1 Se at 2.36 Å and 2 Bi at 2.95 Å. At a charge of +1, it has 2 Se at 2.36 to 2.49 Å, where Se had 1 Se at 2.36 Å, and lies 0.8 Å off the site.", "Not every starting structure settled in the search for a distortion that traps an electron at a charge of +1, so a lower state at a charge of 0 may have been missed.", "The remaining notes are on the crystal's structure and ground state.", "Another structure of this formula, one from the Materials Project in space group C2/m too but with its atoms arranged differently, lies 26 meV per atom below the crystal."], "on_the_method": {"known_error": "Only two deep acceptors' levels were checked, which were 0.06 and 0.13 eV deeper than measured."}}, "run_times": {"this_property": ["Our DFT code, r²SCAN single point, 2 runs (6 atoms): 7 s (72 k-points) and 15 s (240 k-points) on 4 vCPUs (AMD EPYC).", "Our DFT code, r²SCAN single point with band energies (6 atoms, 160 k-points, bands at 226 k-points): 12 s on 16 vCPUs (AMD EPYC).", "Our DFT code, r²SCAN single point with band energies, 2 runs (6 atoms, 160 k-points): 14 s (bands at 60 k-points) and 18 s (bands at 101 k-points) on 4 vCPUs (AMD EPYC).", "Our DFT code, HSE06 single point with band energies (6 atoms, 108 k-points, bands at 9 k-points): 2.4 min on 16 vCPUs (Intel Xeon).", "Our DFT code, r²SCAN single point with band energies (6 atoms, 135 k-points, bands at 4 k-points): 14 s on 4 vCPUs (Intel Xeon).", "Our DFT code, r²SCAN DFPT permittivity and Born charges with their ground state (6 atoms, 60 k-points): 2.0 min on 16 vCPUs (Intel Xeon).", "Our DFT code, r²SCAN DFPT Γ-point phonons with their ground state (6 atoms, 60 k-points): 3.4 min on 16 vCPUs (Intel Xeon).", "pydefect, finite-size charge corrections, 15 runs: 2 to 4 s each on 4 vCPUs (Intel Xeon), summing to 42 s.", "Its runs, timed or not, include those on the perfect crystal, and the semilocal search for the defect's structures."]}}